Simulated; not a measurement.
{"formula": "RbLi(NH2)2", "space_group": "Pnma", "property": "infrared spectrum", "method": {"name": "r²SCAN+rVV10, from the harmonic vibrations at Γ and the Born charges, with the response to a field in r²SCAN", "program": "dft", "known_error": "In our tests of r²SCAN on 200 measured infrared and Raman lines of 41 crystals, half of the frequencies were within 1.6% and nine in ten within 7%, soft ones worst, but no intensity was compared with a measurement."}, "notes": ["By symmetry, the optical modes are 15Ag + 9B1g + 15B2g + 9B3g, seen in Raman spectra alone; 14B1u + 8B2u + 14B3u, seen in infrared spectra alone; and 9Au, seen in neither.", "Only a few kinds of bond are examined in naming a mode's motion, so it may also stretch others.", "The lines are at their harmonic, transverse frequencies. Stability away from Γ wasn't calculated. Intensities are areas, averaged over directions and for a mole of the formula as it's written. A relative one has the largest as 100, and is null where symmetry forbids the line. Brackets give the direction of the field that is absorbed. Only the main shares of the kinetic energy are given.", "Harmonic stretches of bonds to H lie several per cent above the real ones.", "The remaining notes are on the crystal's structure and ground state.", "The gap in r²SCAN+rVV10 is typically 20 to 30% too narrow, by our tests."], "values": {"infrared_active_lines": 36, "strongest_line_cm-1": 308, "its_intensity_km_per_mol": 411, "total_intensity_km_per_mol": 1826, "highest_polar_longitudinal_frequency_cm-1": 3446, "lines": [{"frequency_cm-1": 56, "symmetry": "Ag", "relative_intensity": null, "raman_active": true, "kinetic_energy": "Rb 94%"}, {"frequency_cm-1": 57, "symmetry": "B1g", "relative_intensity": null, "raman_active": true, "kinetic_energy": "Rb 92%"}, {"frequency_cm-1": 57, "symmetry": "Au", "relative_intensity": null, "raman_active": false, "kinetic_energy": "Rb 82%"}, {"frequency_cm-1": 59, "symmetry": "B3u (∥ a)", "relative_intensity": 0, "raman_active": false, "kinetic_energy": "Rb 96%"}, {"frequency_cm-1": 64, "symmetry": "B3g", "relative_intensity": null, "raman_active": true, "kinetic_energy": "Rb 94%"}, {"frequency_cm-1": 70, "symmetry": "Ag", "relative_intensity": null, "raman_active": true, "kinetic_energy": "Rb 99%"}, {"frequency_cm-1": 71, "symmetry": "B2g", "relative_intensity": null, "raman_active": true, "kinetic_energy": "Rb 90%"}, {"frequency_cm-1": 86, "symmetry": "B1u (∥ c)", "relative_intensity": 2, "raman_active": false, "kinetic_energy": "Rb 53%, N 37%"}, {"frequency_cm-1": 90, "symmetry": "Au", "relative_intensity": null, "raman_active": false, "kinetic_energy": "H 87%", "motion": "turns NH₂ groups"}, {"frequency_cm-1": 93, "symmetry": "B2u (∥ b)", "relative_intensity": 4, "raman_active": false, "kinetic_energy": "H 87%", "motion": "turns NH₂ groups"}, {"frequency_cm-1": 102, "symmetry": "B2g", "relative_intensity": null, "raman_active": true, "kinetic_energy": "Rb 98%"}, {"frequency_cm-1": 106, "symmetry": "Au", "relative_intensity": null, "raman_active": false, "kinetic_energy": "N 64%, Li 19%", "motion": "shifts NH₂ groups"}, {"frequency_cm-1": 113, "symmetry": "B1u (∥ c)", "relative_intensity": 7, "raman_active": false, "kinetic_energy": "Rb 51%, N 36%"}, {"frequency_cm-1": 119, "symmetry": "B2u (∥ b)", "relative_intensity": 13, "raman_active": false, "kinetic_energy": "N 52%, Rb 28%", "motion": "shifts NH₂ groups"}, {"frequency_cm-1": 124, "symmetry": "B3u (∥ a)", "relative_intensity": 13, "raman_active": false, "kinetic_energy": "N 49%, Rb 31%"}, {"frequency_cm-1": 131, "symmetry": "B1u (∥ c)", "relative_intensity": 11, "raman_active": false, "kinetic_energy": "N 56%, Rb 21%, Li 16%", "motion": "shifts NH₂ groups"}, {"frequency_cm-1": 145, "symmetry": "B1g", "relative_intensity": null, "raman_active": true, "kinetic_energy": "N 70%, H 23%", "motion": "shifts NH₂ groups"}, {"frequency_cm-1": 153, "symmetry": "B3u (∥ a)", "relative_intensity": 1, "raman_active": false, "kinetic_energy": "N 72%, Li 19%", "motion": "shifts NH₂ groups"}, {"frequency_cm-1": 154, "symmetry": "B3g", "relative_intensity": null, "raman_active": true, "kinetic_energy": "N 66%, H 29%", "motion": "shifts NH₂ groups"}, {"frequency_cm-1": 162, "symmetry": "Ag", "relative_intensity": null, "raman_active": true, "kinetic_energy": "N 88%", "motion": "shifts NH₂ groups"}, {"frequency_cm-1": 175, "symmetry": "B2u (∥ b)", "relative_intensity": 15, "raman_active": false, "kinetic_energy": "N 78%, H 19%", "motion": "shifts NH₂ groups"}, {"frequency_cm-1": 197, "symmetry": "B3u (∥ a)", "relative_intensity": 1, "raman_active": false, "kinetic_energy": "N 81%", "motion": "shifts NH₂ groups"}, {"frequency_cm-1": 199, "symmetry": "Au", "relative_intensity": null, "raman_active": false, "kinetic_energy": "N 78%, H 18%", "motion": "shifts NH₂ groups"}, {"frequency_cm-1": 200, "symmetry": "B2g", "relative_intensity": null, "raman_active": true, "kinetic_energy": "N 84%", "motion": "shifts NH₂ groups"}, {"frequency_cm-1": 200, "symmetry": "B3g", "relative_intensity": null, "raman_active": true, "kinetic_energy": "N 91%", "motion": "shifts NH₂ groups"}, {"frequency_cm-1": 202, "symmetry": "B1g", "relative_intensity": null, "raman_active": true, "kinetic_energy": "N 86%", "motion": "shifts NH₂ groups"}, {"frequency_cm-1": 211, "symmetry": "B1u (∥ c)", "relative_intensity": 9, "raman_active": false, "kinetic_energy": "N 82%", "motion": "shifts NH₂ groups"}, {"frequency_cm-1": 213, "symmetry": "Ag", "relative_intensity": null, "raman_active": true, "kinetic_energy": "N 84%", "motion": "shifts NH₂ groups"}, {"frequency_cm-1": 223, "symmetry": "B2g", "relative_intensity": null, "raman_active": true, "kinetic_energy": "N 82%", "motion": "shifts NH₂ groups"}, {"frequency_cm-1": 272, "symmetry": "Ag", "relative_intensity": null, "raman_active": true, "kinetic_energy": "N 90%", "motion": "shifts NH₂ groups"}, {"frequency_cm-1": 274, "symmetry": "B2g", "relative_intensity": null, "raman_active": true, "kinetic_energy": "N 84%", "motion": "shifts NH₂ groups"}, {"frequency_cm-1": 275, "symmetry": "B3g", "relative_intensity": null, "raman_active": true, "kinetic_energy": "H 72%, N 24%", "motion": "turns NH₂ groups"}, {"frequency_cm-1": 276, "symmetry": "B1g", "relative_intensity": null, "raman_active": true, "kinetic_energy": "H 74%, N 23%", "motion": "turns NH₂ groups"}, {"frequency_cm-1": 283, "symmetry": "B3u (∥ a)", "relative_intensity": 5, "raman_active": false, "kinetic_energy": "N 90%", "motion": "shifts NH₂ groups"}, {"frequency_cm-1": 298, "symmetry": "B1u (∥ c)", "relative_intensity": 2, "raman_active": false, "kinetic_energy": "N 88%", "motion": "shifts NH₂ groups"}, {"frequency_cm-1": 306, "symmetry": "Au", "relative_intensity": null, "raman_active": false, "kinetic_energy": "Li 50%, H 27%, N 23%"}, {"frequency_cm-1": 308, "symmetry": "B2u (∥ b)", "relative_intensity": 100, "raman_active": false, "kinetic_energy": "Li 52%, H 25%, N 23%"}, {"frequency_cm-1": 326, "symmetry": "Ag", "relative_intensity": null, "raman_active": true, "kinetic_energy": "N 81%, H 19%", "motion": "shifts NH₂ groups"}, {"frequency_cm-1": 335, "symmetry": "B2g", "relative_intensity": null, "raman_active": true, "kinetic_energy": "N 85%", "motion": "shifts NH₂ groups"}, {"frequency_cm-1": 347, "symmetry": "B1g", "relative_intensity": null, "raman_active": true, "kinetic_energy": "H 95%", "motion": "turns NH₂ groups"}, {"frequency_cm-1": 354, "symmetry": "B3g", "relative_intensity": null, "raman_active": true, "kinetic_energy": "H 98%", "motion": "turns NH₂ groups"}, {"frequency_cm-1": 359, "symmetry": "Au", "relative_intensity": null, "raman_active": false, "kinetic_energy": "H 82%", "motion": "turns NH₂ groups"}, {"frequency_cm-1": 366, "symmetry": "B2u (∥ b)", "relative_intensity": 0, "raman_active": false, "kinetic_energy": "H 84%", "motion": "turns NH₂ groups"}, {"frequency_cm-1": 392, "symmetry": "Ag", "relative_intensity": null, "raman_active": true, "kinetic_energy": "Li 95%"}, {"frequency_cm-1": 393, "symmetry": "B3g", "relative_intensity": null, "raman_active": true, "kinetic_energy": "Li 71%, H 25%"}, {"frequency_cm-1": 394, "symmetry": "B2g", "relative_intensity": null, "raman_active": true, "kinetic_energy": "Li 93%"}, {"frequency_cm-1": 395, "symmetry": "B1g", "relative_intensity": null, "raman_active": true, "kinetic_energy": "Li 71%, H 26%"}, {"frequency_cm-1": 415, "symmetry": "B1u (∥ c)", "relative_intensity": 7, "raman_active": false, "kinetic_energy": "Li 63%, H 25%"}, {"frequency_cm-1": 418, "symmetry": "B3u (∥ a)", "relative_intensity": 21, "raman_active": false, "kinetic_energy": "Li 57%, H 29%"}, {"frequency_cm-1": 430, "symmetry": "Ag", "relative_intensity": null, "raman_active": true, "kinetic_energy": "H 56%, Li 34%", "motion": "turns NH₂ groups"}, {"frequency_cm-1": 444, "symmetry": "B2g", "relative_intensity": null, "raman_active": true, "kinetic_energy": "H 49%, Li 39%", "motion": "turns NH₂ groups"}, {"frequency_cm-1": 467, "symmetry": "B1u (∥ c)", "relative_intensity": 0, "raman_active": false, "kinetic_energy": "Li 56%, H 24%, N 19%"}, {"frequency_cm-1": 471, "symmetry": "B3u (∥ a)", "relative_intensity": 47, "raman_active": false, "kinetic_energy": "Li 55%, H 27%, N 18%"}, {"frequency_cm-1": 505, "symmetry": "Ag", "relative_intensity": null, "raman_active": true, "kinetic_energy": "Li 55%, H 41%"}, {"frequency_cm-1": 513, "symmetry": "B2g", "relative_intensity": null, "raman_active": true, "kinetic_energy": "H 52%, Li 46%"}, {"frequency_cm-1": 570, "symmetry": "B2g", "relative_intensity": null, "raman_active": true, "kinetic_energy": "H 84%", "motion": "turns NH₂ groups"}, {"frequency_cm-1": 583, "symmetry": "Ag", "relative_intensity": null, "raman_active": true, "kinetic_energy": "H 87%", "motion": "turns NH₂ groups"}, {"frequency_cm-1": 596, "symmetry": "B3g", "relative_intensity": null, "raman_active": true, "kinetic_energy": "H 78%, Li 21%", "motion": "turns NH₂ groups"}, {"frequency_cm-1": 596, "symmetry": "B1g", "relative_intensity": null, "raman_active": true, "kinetic_energy": "H 78%, Li 20%", "motion": "turns NH₂ groups"}, {"frequency_cm-1": 597, "symmetry": "B1u (∥ c)", "relative_intensity": 63, "raman_active": false, "kinetic_energy": "H 68%, Li 22%", "motion": "turns NH₂ groups"}, {"frequency_cm-1": 602, "symmetry": "B3u (∥ a)", "relative_intensity": 4, "raman_active": false, "kinetic_energy": "H 74%, Li 19%", "motion": "turns NH₂ groups"}, {"frequency_cm-1": 620, "symmetry": "Au", "relative_intensity": null, "raman_active": false, "kinetic_energy": "H 86%", "motion": "turns NH₂ groups"}, {"frequency_cm-1": 627, "symmetry": "B2u (∥ b)", "relative_intensity": 2, "raman_active": false, "kinetic_energy": "H 86%", "motion": "turns NH₂ groups"}, {"frequency_cm-1": 640, "symmetry": "B1u (∥ c)", "relative_intensity": 13, "raman_active": false, "kinetic_energy": "H 79%, Li 15%", "motion": "turns NH₂ groups"}, {"frequency_cm-1": 680, "symmetry": "B3u (∥ a)", "relative_intensity": 13, "raman_active": false, "kinetic_energy": "H 66%, Li 21%", "motion": "turns NH₂ groups"}, {"frequency_cm-1": 739, "symmetry": "B2u (∥ b)", "relative_intensity": 24, "raman_active": false, "kinetic_energy": "H 99%", "motion": "turns NH₂ groups"}, {"frequency_cm-1": 747, "symmetry": "Au", "relative_intensity": null, "raman_active": false, "kinetic_energy": "H 99%", "motion": "turns NH₂ groups"}, {"frequency_cm-1": 750, "symmetry": "B3g", "relative_intensity": null, "raman_active": true, "kinetic_energy": "H 99%", "motion": "turns NH₂ groups"}, {"frequency_cm-1": 752, "symmetry": "B1g", "relative_intensity": null, "raman_active": true, "kinetic_energy": "H 99%", "motion": "turns NH₂ groups"}, {"frequency_cm-1": 1555, "symmetry": "B1u (∥ c)", "relative_intensity": 2, "raman_active": false, "kinetic_energy": "H 92%", "motion": "bends NH₂ groups"}, {"frequency_cm-1": 1561, "symmetry": "B3u (∥ a)", "relative_intensity": 4, "raman_active": false, "kinetic_energy": "H 92%", "motion": "bends NH₂ groups"}, {"frequency_cm-1": 1565, "symmetry": "Ag", "relative_intensity": null, "raman_active": true, "kinetic_energy": "H 93%", "motion": "bends NH₂ groups"}, {"frequency_cm-1": 1572, "symmetry": "B2g", "relative_intensity": null, "raman_active": true, "kinetic_energy": "H 93%", "motion": "bends NH₂ groups"}, {"frequency_cm-1": 1605, "symmetry": "B3u (∥ a)", "relative_intensity": 8, "raman_active": false, "kinetic_energy": "H 93%", "motion": "bends NH₂ groups"}, {"frequency_cm-1": 1608, "symmetry": "Ag", "relative_intensity": null, "raman_active": true, "kinetic_energy": "H 93%", "motion": "bends NH₂ groups"}, {"frequency_cm-1": 1609, "symmetry": "B2g", "relative_intensity": null, "raman_active": true, "kinetic_energy": "H 93%", "motion": "bends NH₂ groups"}, {"frequency_cm-1": 1616, "symmetry": "B1u (∥ c)", "relative_intensity": 8, "raman_active": false, "kinetic_energy": "H 93%", "motion": "bends NH₂ groups"}, {"frequency_cm-1": 3346, "symmetry": "B1u (∥ c)", "relative_intensity": 16, "raman_active": false, "kinetic_energy": "H 95%", "motion": "stretches N–H symmetrically"}, {"frequency_cm-1": 3346, "symmetry": "Ag", "relative_intensity": null, "raman_active": true, "kinetic_energy": "H 95%", "motion": "stretches N–H symmetrically"}, {"frequency_cm-1": 3348, "symmetry": "B3u (∥ a)", "relative_intensity": 0, "raman_active": false, "kinetic_energy": "H 95%", "motion": "stretches N–H symmetrically"}, {"frequency_cm-1": 3348, "symmetry": "B2g", "relative_intensity": null, "raman_active": true, "kinetic_energy": "H 95%", "motion": "stretches N–H symmetrically"}, {"frequency_cm-1": 3370, "symmetry": "B3u (∥ a)", "relative_intensity": 8, "raman_active": false, "kinetic_energy": "H 96%", "motion": "stretches N–H symmetrically"}, {"frequency_cm-1": 3371, "symmetry": "B1u (∥ c)", "relative_intensity": 4, "raman_active": false, "kinetic_energy": "H 96%", "motion": "stretches N–H symmetrically"}, {"frequency_cm-1": 3375, "symmetry": "Ag", "relative_intensity": null, "raman_active": true, "kinetic_energy": "H 96%", "motion": "stretches N–H symmetrically"}, {"frequency_cm-1": 3376, "symmetry": "B2g", "relative_intensity": null, "raman_active": true, "kinetic_energy": "H 96%", "motion": "stretches N–H symmetrically"}, {"frequency_cm-1": 3434, "symmetry": "B2u (∥ b)", "relative_intensity": 9, "raman_active": false, "kinetic_energy": "H 92%", "motion": "stretches N–H antisymmetrically"}, {"frequency_cm-1": 3434, "symmetry": "Au", "relative_intensity": null, "raman_active": false, "kinetic_energy": "H 92%", "motion": "stretches N–H antisymmetrically"}, {"frequency_cm-1": 3442, "symmetry": "B1g", "relative_intensity": null, "raman_active": true, "kinetic_energy": "H 92%", "motion": "stretches N–H antisymmetrically"}, {"frequency_cm-1": 3442, "symmetry": "B3g", "relative_intensity": null, "raman_active": true, "kinetic_energy": "H 92%", "motion": "stretches N–H antisymmetrically"}, {"frequency_cm-1": 3444, "symmetry": "B3u (∥ a)", "relative_intensity": 2, "raman_active": false, "kinetic_energy": "H 92%", "motion": "stretches N–H antisymmetrically"}, {"frequency_cm-1": 3444, "symmetry": "Ag", "relative_intensity": null, "raman_active": true, "kinetic_energy": "H 92%", "motion": "stretches N–H antisymmetrically"}, {"frequency_cm-1": 3445, "symmetry": "B1u (∥ c)", "relative_intensity": 7, "raman_active": false, "kinetic_energy": "H 93%", "motion": "stretches N–H antisymmetrically"}, {"frequency_cm-1": 3446, "symmetry": "B2g", "relative_intensity": null, "raman_active": true, "kinetic_energy": "H 92%", "motion": "stretches N–H antisymmetrically"}]}, "structure": {"cell": {"a": 7.62, "b": 3.788, "c": 11.358}, "sites": [["Rb", "4c", 0.1282, 0.25, 0.2412], ["Li", "4c", 0.3837, 0.25, 0.5004], ["N", "4c", 0.1158, 0.25, 0.9092], ["N", "4c", 0.1564, 0.25, 0.6087], ["H", "4c", 0.1247, 0.25, 0.8193], ["H", "4c", 0.2442, 0.25, 0.9354], ["H", "8d", 0.092, 0.0418, 0.5707]], "relaxed_in": "r²SCAN+rVV10", "starting_structure": "a calculated one from the Materials Project"}, "ground_state": {"method": "r²SCAN+rVV10", "program": "dft", "energy_above_hull_meV_per_atom": 0, "magnetic_order": "none"}, "notes_on_the_results": {"notes": ["The Born charges, as means over directions and each element's atoms, are 1.20 for Rb, 0.90 for Li, −1.28 for N and 0.12 for H. A line's dipole needn't follow from the mean Born charges, since their principal values run from −1.65 to −0.99 for N and from −0.28 to 0.33 for H."]}, "run_times": {"this_property": ["r²SCAN+rVV10 finite-difference Γ-point phonons with their ground state (32 atoms, 24 k-points): 1.9 min on 16 vCPUs (AMD EPYC).", "r²SCAN DFPT permittivity and Born charges with their ground state (32 atoms, 24 k-points, further k-points of its own for the field's response): 18 s on 16 vCPUs (AMD EPYC).", "Together these used 35 vCPU-minutes."]}}